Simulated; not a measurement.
{"material": "amorphous SiO₂/largely crystalline HfO₂ with an oxide layer of 50% Ra and 50% Zr", "family": "dipole layers between amorphous silica and largely crystalline hafnia", "design": {"dopant": "Zr", "codopant": "Ra", "share": 50}, "added_cations_1e14_per_cm2": {"Ra": 3.63, "Zr": 3.63}, "method": "Learned potentials made this structure. NEP89 quenched the two films, and PET-MAD relaxed them, and then, with every mass set to 25 u, melted the middle of the stack at 5000 K, held it at 3200 K for 4.5 ps, cooled it to 1400 K in 9 ps and then to 100 K, and relaxed it. r²SCAN at 500 eV (PAW, Γ point, dipole correction) then relaxed it for up to 12 steps, towards 0.12 eV/Å. Atoms tagged 0 stayed where the potentials put them, and those tagged 2 moved as one body. The undoped stacks' and crystalline oxides' values were calculated beforehand in the DFT code, with the same PAW files. A threshold shift is the vacuum step of a blank, which is the same stack with a layer of HfO₂, less this stack's.", "check_against_measurements": "This method missed its check: for six elements, differences between mean shifts were 0.32 V off, where 0.25 was allowed and predicting no change gives 0.44. That supports a large change's direction, and not its size. The other quantities are unchecked. No measured shift was compared for Ra. No measured shift was compared for Zr.", "limits": "There is no silicon channel, gate metal or fixed charge, and the layer was put at the interface by hand. The potentials have no explicit long-range electrostatics. PET-MAD's energies favour large dipoles more than r²SCAN's do, so it probably exaggerates differences between layers. The slab's free faces can set its gap. The melt's height is fixed by an assumed volume for each oxide, which the added thickness mostly repeats.", "note": "This is one small glass. Its step scatters from glass to glass by 0.6 to 1.2 V, depending on the layer, so only the mean of many is a prediction. A state's shares are as the DFT code divides it among the atoms, and another division would give other shares.", "zero_of_the_shifts": "The blank only adds HfO₂ to HfO₂, which should shift nothing, yet its vacuum step lies 0.26 ± 0.05 V from that of the stack with no layer, for an unknown cause. So the zero of these shifts is unsure by about that much, and those from the blank were mostly more negative than the measured ones.", "threshold_shift_of_all_cells_V": {"mean": -0.737, "standard_error": 0.071, "cells": 128, "mean_from_the_stack_with_no_layer": -0.472}, "r2SCAN": {"vacuum_step_hafnia_less_silica_eV": -2.107, "slab_gap_eV": 3.115, "highest_filled_state_shares": {"O": 0.93, "Si": 0.04, "Hf": 0.0, "Ra": 0.03, "Zr": 0.0}, "lowest_empty_state_shares": {"O": 0.4, "Si": 0.0, "Hf": 0.6, "Ra": 0.0, "Zr": 0.0}, "threshold_shift_V": 0.548, "largest_force_left_eV_per_angstrom": 0.12, "dopants": {"Ra": {"effective_coordination_number": 5.8, "oxygen_bond_angstrom": 2.789, "share_of_its_oxygens_on_Si": 0.43, "share_of_its_oxygens_on_Hf": 0.48}, "Zr": {"effective_coordination_number": 4.67, "oxygen_bond_angstrom": 2.048, "share_of_its_oxygens_on_Si": 0.35, "share_of_its_oxygens_on_Hf": 0.41}}, "Si_O_Si_bridges": 44, "oxygens_on_one_Si": 8, "O_O_bonds": 0}, "structure_from_the_learned_potentials": {"cell_angstrom": [10.5, 10.5, 30.0], "elements": "O O Si O O O O Si Si O O Si O O O Si O O Si Si Si O O Si O O O Si O O Si Si O O O O O Si Si O O O Si Si O O Si O O Si O O O O O O O O O Si O Si Si O O O O Si Si O O Si O Hf O Hf O Hf Hf O O Hf Hf O O O O Hf O O O O O O O Hf O Hf O Hf O Hf O O Hf O O Hf O O O Hf O Hf O O O O O Hf O O O Hf O O O O Hf Hf O Hf Hf Hf O O O Hf O O O O O Hf Ra O O Zr O O O O Zr O Zr O Ra O Ra Zr O O O Ra", "tags": "01110100010100111001001000001100110001001010111011101010000110101111011111221112112122221122211211111212211122222222111112111212122112122221122211111111111111111111", "positions_angstrom": [[2.293, 9.936, 7.399], [7.398, 0.083, 10.533], [3.668, 6.664, 11.291], [2.691, 5.409, 10.911], [10.026, 10.475, 7.604], [1.054, 8.452, 12.021], [7.614, 9.796, 6.295], [3.198, 8.731, 6.804], [0.568, 2.601, 8.872], [5.709, 3.649, 12.058], [9.346, 1.275, 5.507], [5.14, 2.851, 13.355], [1.461, 1.271, 8.879], [9.196, 4.045, 5.638], [7.61, 4.812, 13.362], [6.476, 6.418, 9.962], [6.7, 9.333, 12.733], [6.15, 9.936, 8.451], [1.002, 10.329, 8.298], [7.273, 4.172, 11.935], [3.392, 6.002, 7.68], [3.493, 7.612, 7.957], [10.192, 5.279, 15.055], [0.441, 7.893, 6.004], [5.853, 1.203, 6.489], [0.282, 7.858, 7.646], [1.754, 5.787, 7.747], [6.083, 5.442, 6.946], [6.949, 7.905, 10.402], [4.842, 0.498, 10.597], [0.398, 6.431, 8.456], [9.341, 2.633, 6.428], [7.372, 5.271, 10.711], [3.388, 2.76, 10.485], [2.081, 8.043, 5.732], [0.166, 2.857, 7.33], [4.703, 9.292, 6.322], [2.901, 4.185, 9.864], [6.062, 10.117, 6.834], [10.09, 9.16, 5.423], [1.686, 5.891, 13.601], [6.029, 2.026, 8.95], [0.148, 5.454, 13.464], [9.2, 10.286, 6.199], [1.06, 9.399, 9.636], [1.45, 3.881, 9.279], [2.004, 9.231, 10.941], [9.614, 5.577, 7.86], [10.392, 1.599, 12.811], [3.623, 1.344, 11.214], [10.097, 2.52, 10.178], [6.267, 6.156, 8.389], [4.055, 6.687, 12.832], [4.55, 5.86, 6.479], [10.485, 4.102, 12.55], [10.116, 6.56, 5.492], [7.469, 5.895, 6.173], [5.995, 3.833, 6.95], [8.076, 2.392, 7.407], [6.138, 0.547, 9.635], [3.193, 8.138, 10.75], [9.087, 5.544, 6.284], [9.858, 2.7, 11.812], [3.85, 4.76, 8.65], [3.995, 1.77, 12.766], [9.82, 6.617, 12.649], [5.017, 6.276, 10.553], [10.252, 7.622, 11.447], [6.465, 2.39, 7.432], [8.23, 2.903, 11.746], [0.131, 6.793, 10.044], [7.513, 9.157, 11.319], [6.384, 5.32, 16.364], [8.073, 0.192, 20.409], [4.616, 0.492, 22.568], [8.108, 1.754, 24.147], [4.331, 7.462, 18.8], [1.121, 6.019, 20.478], [2.758, 3.725, 18.738], [6.354, 2.905, 24.576], [6.27, 4.513, 20.924], [10.014, 8.447, 18.959], [9.854, 4.34, 23.044], [9.559, 1.596, 20.081], [4.615, 5.742, 22.562], [9.861, 0.463, 24.521], [1.104, 0.497, 22.563], [4.61, 7.001, 24.144], [1.437, 2.346, 19.515], [3.434, 2.682, 17.162], [9.863, 8.155, 24.574], [8.111, 8.47, 22.76], [4.612, 8.469, 22.755], [6.282, 9.778, 20.928], [1.48, 7.599, 15.894], [4.608, 1.754, 24.147], [2.487, 5.038, 17.011], [4.631, 6.133, 20.347], [10.112, 2.963, 17.147], [6.148, 3.352, 19.152], [4.231, 6.646, 15.528], [1.105, 1.755, 24.145], [5.934, 10.116, 15.98], [1.105, 3.221, 22.754], [1.107, 7.005, 24.14], [1.09, 9.861, 18.896], [1.353, 7.335, 18.806], [9.994, 3.288, 19.022], [6.364, 0.464, 24.518], [4.608, 3.216, 22.752], [2.857, 5.712, 24.506], [9.86, 9.592, 23.047], [8.103, 5.747, 22.563], [2.856, 4.335, 23.041], [8.105, 3.22, 22.756], [1.099, 5.745, 22.56], [6.664, 1.609, 20.026], [2.843, 4.742, 20.682], [6.579, 6.872, 20.062], [4.696, 1.068, 17.011], [2.863, 7.314, 20.852], [2.858, 8.152, 24.572], [4.285, 2.427, 19.725], [4.777, 0.629, 20.443], [9.931, 4.537, 20.939], [6.358, 5.712, 24.52], [9.702, 7.031, 20.359], [6.358, 8.154, 24.577], [2.855, 8.639, 19.314], [6.363, 9.587, 23.049], [8.116, 0.497, 22.565], [0.916, 0.644, 20.43], [8.106, 5.684, 20.499], [6.356, 4.339, 23.046], [8.075, 4.228, 19.007], [9.855, 2.906, 24.574], [2.858, 0.463, 24.514], [8.109, 7.002, 24.148], [2.857, 2.904, 24.572], [2.88, 10.141, 20.842], [9.909, 9.718, 20.928], [1.11, 8.472, 22.75], [9.854, 5.713, 24.516], [2.861, 9.588, 23.047], [1.626, 2.291, 14.667], [3.787, 9.125, 13.875], [4.288, 10.281, 18.613], [5.253, 10.411, 14.142], [6.11, 2.475, 17.324], [8.346, 9.577, 18.782], [6.199, 1.822, 14.001], [4.675, 4.784, 18.683], [0.677, 6.111, 16.782], [2.469, 0.22, 11.407], [4.507, 4.795, 16.292], [3.805, 0.887, 15.296], [6.438, 6.885, 13.856], [9.075, 8.729, 11.409], [6.574, 7.919, 17.569], [2.829, 7.426, 14.366], [9.517, 7.168, 17.527], [0.851, 4.833, 18.828], [4.48, 3.801, 14.49], [8.093, 3.324, 15.513]]}, "structure_after_r2SCAN": {"cell_angstrom": [10.5, 10.5, 30.0], "elements": "O O Si O O O O Si Si O O Si O O O Si O O Si Si Si O O Si O O O Si O O Si Si O O O O O Si Si O O O Si Si O O Si O O Si O O O O O O O O O Si O Si Si O O O O Si Si O O Si O Hf O Hf O Hf Hf O O Hf Hf O O O O Hf O O O O O O O Hf O Hf O Hf O Hf O O Hf O O Hf O O O Hf O Hf O O O O O Hf O O O Hf O O O O Hf Hf O Hf Hf Hf O O O Hf O O O O O Hf Ra O O Zr O O O O Zr O Zr O Ra O Ra Zr O O O Ra", "tags": "01110100010100111001001000001100110001001010111011101010000110101111011111221112112122221122211211111212211122222222111112111212122112122221122211111111111111111111", "positions_angstrom": [[2.293, 9.936, 7.399], [7.396, 0.092, 10.534], [3.677, 6.569, 11.341], [2.761, 5.266, 10.974], [10.026, 10.475, 7.604], [0.931, 8.456, 12.028], [7.614, 9.796, 6.295], [3.198, 8.731, 6.804], [0.568, 2.601, 8.872], [5.597, 3.629, 11.926], [9.346, 1.275, 5.507], [4.999, 2.778, 13.18], [1.461, 1.271, 8.879], [9.196, 4.045, 5.638], [7.541, 4.627, 13.332], [6.432, 6.464, 9.943], [6.619, 9.206, 12.639], [6.15, 9.936, 8.451], [1.002, 10.329, 8.298], [7.158, 4.146, 11.858], [3.392, 6.002, 7.68], [3.493, 7.612, 7.957], [10.277, 4.894, 14.834], [0.441, 7.893, 6.004], [5.853, 1.203, 6.489], [0.282, 7.858, 7.646], [1.754, 5.787, 7.747], [6.083, 5.442, 6.946], [6.926, 7.961, 10.25], [4.841, 0.477, 10.625], [0.398, 6.431, 8.456], [9.341, 2.633, 6.428], [7.3, 5.37, 10.772], [3.387, 2.647, 10.215], [2.081, 8.043, 5.732], [0.166, 2.857, 7.33], [4.703, 9.292, 6.322], [2.896, 4.138, 9.826], [6.062, 10.117, 6.834], [10.09, 9.16, 5.423], [1.656, 5.862, 13.408], [6.029, 2.026, 8.95], [0.161, 5.291, 13.268], [9.2, 10.286, 6.199], [1.051, 9.358, 9.606], [1.396, 3.903, 9.312], [1.933, 9.158, 10.948], [9.614, 5.577, 7.86], [10.035, 1.596, 12.839], [3.538, 1.315, 11.096], [10.059, 2.39, 10.112], [6.267, 6.156, 8.389], [4.194, 6.532, 12.85], [4.55, 5.86, 6.479], [10.506, 4.035, 12.252], [10.116, 6.56, 5.492], [7.469, 5.895, 6.173], [5.995, 3.833, 6.95], [8.076, 2.392, 7.407], [6.13, 0.551, 9.639], [3.079, 8.018, 10.849], [9.087, 5.544, 6.284], [9.713, 2.65, 11.702], [3.85, 4.76, 8.65], [3.714, 1.914, 12.604], [9.75, 6.508, 12.615], [4.949, 6.368, 10.438], [10.186, 7.562, 11.447], [6.465, 2.39, 7.432], [8.113, 2.925, 11.491], [0.126, 6.762, 10.047], [7.468, 9.13, 11.25], [6.398, 5.072, 16.393], [7.858, -0.297, 20.113], [4.372, 0.036, 22.298], [7.864, 1.298, 23.877], [4.034, 6.896, 18.523], [0.88, 5.524, 20.207], [2.529, 3.165, 18.473], [6.11, 2.449, 24.306], [6.037, 4.008, 20.67], [9.804, 7.968, 18.6], [9.61, 3.883, 22.775], [9.308, 1.101, 19.809], [4.371, 5.286, 22.293], [9.617, 0.007, 24.252], [0.86, 0.041, 22.294], [4.366, 6.545, 23.874], [1.154, 1.948, 19.477], [2.699, 1.676, 17.227], [9.619, 7.698, 24.304], [7.867, 8.014, 22.491], [4.368, 8.012, 22.486], [6.063, 9.322, 20.682], [1.586, 7.234, 15.906], [4.364, 1.298, 23.877], [2.402, 4.407, 16.706], [4.367, 5.648, 20.087], [9.918, 2.42, 16.96], [5.927, 2.881, 18.894], [4.293, 6.538, 15.524], [0.861, 1.298, 23.876], [5.738, 9.85, 15.753], [0.86, 2.765, 22.485], [0.863, 6.549, 23.871], [0.869, 9.39, 18.613], [1.129, 6.837, 18.591], [9.778, 2.808, 18.795], [6.12, 0.008, 24.249], [4.363, 2.76, 22.482], [2.613, 5.256, 24.237], [9.616, 9.135, 22.778], [7.859, 5.291, 22.294], [2.612, 3.879, 22.772], [7.861, 2.764, 22.487], [0.855, 5.289, 22.291], [6.432, 1.03, 19.505], [2.585, 4.27, 20.457], [6.298, 6.395, 19.863], [4.387, 0.691, 16.773], [2.627, 6.863, 20.615], [2.614, 7.696, 24.303], [4.09, 1.955, 19.536], [4.544, 0.125, 20.145], [9.701, 4.102, 20.686], [6.114, 5.256, 24.25], [9.416, 6.542, 19.984], [6.114, 7.698, 24.308], [2.627, 8.158, 19.04], [6.119, 9.131, 22.78], [7.872, 0.04, 22.296], [0.675, 0.157, 20.158], [7.843, 5.221, 20.214], [6.112, 3.883, 22.777], [7.853, 3.717, 18.781], [9.611, 2.45, 24.304], [2.614, 0.006, 24.245], [7.865, 6.546, 23.878], [2.613, 2.447, 24.302], [2.643, 9.661, 20.583], [9.677, 9.236, 20.678], [0.866, 8.015, 22.48], [9.61, 5.257, 24.247], [2.617, 9.131, 22.778], [1.445, 2.133, 14.636], [3.596, 9.0, 13.741], [4.093, 9.722, 18.368], [5.145, 10.235, 13.912], [5.585, 2.29, 16.991], [8.168, 9.128, 18.496], [6.033, 1.629, 13.654], [4.418, 4.286, 18.463], [0.661, 5.696, 16.565], [2.434, 0.155, 11.336], [4.542, 4.668, 16.172], [3.741, 0.809, 14.993], [6.734, 6.826, 13.958], [9.004, 8.654, 11.414], [6.219, 7.696, 17.41], [2.88, 7.246, 14.287], [9.433, 6.782, 17.104], [0.658, 4.361, 18.531], [4.49, 3.69, 14.411], [7.935, 2.905, 15.264]]}, "run_times": ["melt and quench of 2 cells with the learned potential PET-MAD, 64 runs (164 atoms): 1,951 to 5,797 s each on 4 vCPUs (AMD EPYC, Intel Xeon).", "r²SCAN relaxation, 128 runs (164 atoms): 260 to 1,866 s each on 16 vCPUs (AMD EPYC, Intel Xeon).", "HSE06 single point, 4 runs (164 atoms): 632 to 1,075 s each on 16 vCPUs (AMD EPYC, Intel Xeon)."]}